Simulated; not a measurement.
{"formula": "Cs3CdCl5", "space_group": "I4/mcm", "property": "band gap", "method": {"name": "HSE06, without phonons or spin–orbit coupling, but for the values that name the coupling", "program": "dft", "known_error": "In our tests on ten ionic halides to which it gave 4 to 6 eV, HSE06 was 1.1 to 2.6 eV narrower than the measured band gap."}, "structure": {"cell": {"a": 9.035, "c": 15.183}, "sites": [["Cs", "4a", 0, 0, 0.25], ["Cs", "8h", 0.156, 0.656, 0], ["Cd", "4b", 0, 0.5, 0.25], ["Cl", "4c", 0, 0, 0], ["Cl", "16l", 0.1532, 0.6532, 0.3479]], "relaxed_in": "r²SCAN+rVV10", "starting_structure": "a calculated one from the Materials Cloud three-dimensional crystals database, as copied in the data set Massive Atomic Diversity"}, "values": {"band_gap_eV": 4.98, "gap_type": "direct", "valence_top_at": "Γ", "conduction_bottom_at": "Γ", "least_direct_gap_eV": 4.98, "band_gap_with_spin_orbit_eV": 4.95}, "ground_state": {"method": "r²SCAN+rVV10", "program": "dft", "energy_above_hull_meV_per_atom": 28, "band_gap_eV": 4.13, "magnetic_order": "none"}, "notes_on_the_results": {"notes": ["The gap with spin–orbit coupling is HSE06's, less the 0.03 eV that the coupling takes from the gap in r²SCAN on this structure."]}, "run_times": {"this_property": ["HSE06 single point with band energies (18 atoms, 2×2×2 k-mesh, bands at 2 k-points): 30 s on 16 vCPUs (AMD EPYC).", "r²SCAN single point, 2 runs (18 atoms): 10 s (16 k-points) and 22 s (75 k-points) on 4 vCPUs (AMD EPYC).", "r²SCAN single point with band energies (18 atoms, 16 k-points, bands at 37 k-points): 17 s on 16 vCPUs (AMD EPYC).", "r²SCAN single point with band energies (18 atoms, 16 k-points, bands at 17 k-points): 17 s on 4 vCPUs (AMD EPYC).", "r²SCAN+SOC single point with band energies (18 atoms, 16 k-points, with a search for the band edges over many further k-points): 27 s on 16 vCPUs (AMD EPYC).", "Together these used 23 vCPU-minutes.", "Of these, the runs added for a study of the band edges with spin–orbit coupling (methods run: r²SCAN, r²SCAN+SOC) used 15 vCPU-minutes.", "A calculation may also rest on runs that weren't added for it."]}}